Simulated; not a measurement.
{"formula": "Ti2NiPdSn2", "space_group": "Pm", "property": "elastic stiffness", "method": {"name": "r²SCAN, from the stresses under strains of about 1% with the atoms relaxed, at 0 K", "program": "dft", "known_error": "In our tests of r²SCAN on semiconductors and insulators without moments, the bulk modulus was typically 6% from the measured one (167 crystals), and the shear modulus 4%, mostly too high (57). The strained cells have tetrahedra with Blöchl's correction."}, "notes": ["The constants are the independent ones, in Voigt's notation, with x along a and y in the plane of a and b.", "The first three moduli are a polycrystal's, as Hill's means of Reuss's and Voigt's bounds, and they give the sound speeds and the Debye temperature. The hydrostatic bulk modulus is a single crystal's, in the limit of zero pressure. The minimum conductivity is Cahill's estimate of what vibrations alone would carry in the same solid fully disordered, at high temperature, and isn't the crystal's.", "An elastically stable crystal can still have unstable vibrations.", "The values leave out spin–orbit coupling.", "The remaining notes are on the crystal's structure and ground state.", "In an intermetallic compound, boride, carbide or silicide of a transition metal, the gap in r²SCAN can be too wide as well as too narrow."], "values": {"bulk_modulus_GPa": 134, "shear_modulus_GPa": 62.8, "young_modulus_GPa": 163, "poisson_ratio": 0.3, "elastically_stable": true, "elastic_constants_GPa": {"C11": 219, "C12": 94.2, "C13": 88.7, "C22": 217, "C23": 89.0, "C33": 225, "C44": 62.0, "C55": 61.0, "C66": 62.8, "C15": -5.4, "C25": 5.8, "C35": 0.4, "C46": 4.5}, "density_g_per_cm3": 7.5, "hydrostatic_bulk_modulus_GPa": 134, "bulk_modulus_bounds_GPa": [134, 134], "shear_modulus_bounds_GPa": [62.6, 63.0], "universal_anisotropy_index": 0.03, "bulk_over_shear_modulus": 2.13, "young_moduli_along_x_y_z_GPa": [163, 162, 174], "linear_compressibilities_along_x_y_z_per_TPa": [2.48, 2.52, 2.47], "longitudinal_sound_speed_km_per_s": 5.39, "transverse_sound_speed_km_per_s": 2.89, "mean_sound_speed_km_per_s": 3.23, "debye_temperature_K": 365, "minimum_lattice_thermal_conductivity_W_per_m_K": 0.89}, "structure": {"cell": {"a": 7.41, "b": 4.264, "c": 14.17, "beta": 99.78}, "sites": [["Ti", "1a", 0, 0, 0], ["Ti", "1a", 0.2419, 0, 0.7488], ["Ti", "1a", 0.4896, 0, 0.489], ["Ti", "1a", 0.752, 0, 0.249], ["Ti", "1b", 0.2381, 0.5, 0.2474], ["Ti", "1b", 0.4841, 0.5, 0.9954], ["Ti", "1b", 0.7409, 0.5, 0.7454], ["Ti", "1b", 0.9909, 0.5, 0.4886], ["Ni", "1a", 0.0569, 0, 0.1856], ["Ni", "1a", 0.3018, 0, 0.9348], ["Ni", "1a", 0.8061, 0, 0.4287], ["Ni", "1b", 0.3024, 0.5, 0.4283], ["Pd", "1a", 0.5531, 0, 0.6818], ["Pd", "1b", 0.0536, 0.5, 0.6827], ["Pd", "1b", 0.5564, 0.5, 0.1845], ["Pd", "1b", 0.8056, 0.5, 0.9351], ["Sn", "1a", 0.1193, 0, 0.37], ["Sn", "1a", 0.3597, 0, 0.1199], ["Sn", "1a", 0.6077, 0, 0.8733], ["Sn", "1a", 0.8641, 0, 0.6113], ["Sn", "1b", 0.1247, 0.5, 0.874], ["Sn", "1b", 0.3623, 0.5, 0.6112], ["Sn", "1b", 0.6187, 0.5, 0.3744], ["Sn", "1b", 0.8779, 0.5, 0.1253]], "relaxed_in": "r²SCAN", "starting_structure": "a calculated one from the Open Quantum Materials Database"}, "ground_state": {"method": "r²SCAN", "program": "dft", "energy_above_hull_meV_per_atom": 12, "magnetic_order": "none"}, "run_times": {"this_property": ["r²SCAN relaxation in a fixed cell for the elastic constants, 8 runs (24 atoms, 416 k-points): from 77 s (4 steps) to 5.3 min (3 steps) on 16 vCPUs, summing to 22 min."]}}